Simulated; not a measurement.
{"formula": "Bi2AlSe2BrCl4", "space_group": "P-1", "property": "relaxed structure and formation energy", "method": {"name": "r²SCAN+rVV10", "program": "dft", "known_error": "On layered crystals in our tests, it missed measured formation enthalpies by 0.08 eV per atom and volumes by 1.9% on average. Its competing phases and elements may have used any of our builds. Put on one zero, their energies agreed within 0.13 meV per atom in nine of ten, but about one magnetic run in fifty ended in another state."}, "notes": ["A learned potential took the relaxation's first steps, and DFT finished it. No distortion of lower symmetry was looked for, except any that an order of spins or orbitals brings, so the crystal may be unstable against one.", "The values with spin–orbit coupling rest on a further run, with no atom moved. All the others leave it out. In our tests on four compounds of Pb, formation energies lay 0.12 eV per atom below measured enthalpies on average without the coupling, and 0.03 below with it.", "The hull is built from a list of measured and predicted phases of these elements, in the same method. Most of those were relaxed by a learned potential and then loosely by DFT, which in a few left the potential's cell as it was.", "Without spin–orbit coupling, which lowers free atoms of Tl, Pb, Bi and Po, the cohesive energy is too high.", "A label such as Bi1 counts that element's sites, in the structure's order.", "Our list of phases has no other structure of this formula, so none was compared.", "Without spin–orbit coupling, the gap in r²SCAN+rVV10 of a compound of Pb, Bi or Po can be far wider than the real one, as it is in PbTe and Bi₂Te₃.", "With spin–orbit coupling a gap in r²SCAN+rVV10 is usually too narrow, so it needn't be nearer the real one than the gap without."], "structure": {"cell": {"a": 6.827, "b": 8.217, "c": 11.319, "alpha": 68.86, "beta": 73.73, "gamma": 72.49}, "sites": [["Bi", "2i", 0.2786, 0.1208, 0.1235], ["Bi", "2i", 0.2788, 0.6133, 0.1309], ["Al", "2i", 0.1646, 0.2285, 0.4624], ["Se", "2i", 0.4316, 0.7103, 0.8652], ["Se", "2i", 0.4392, 0.2104, 0.8562], ["Br", "1a", 0, 0, 0], ["Br", "1c", 0, 0.5, 0], ["Cl", "2i", 0.051, 0.1534, 0.6668], ["Cl", "2i", 0.0604, 0.6487, 0.6618], ["Cl", "2i", 0.3353, 0.9888, 0.4095], ["Cl", "2i", 0.3493, 0.4229, 0.4154]], "relaxed_in": "r²SCAN+rVV10", "before_relaxation": {"source": "a measured one from the Crystallography Open Database", "space_group": "P-1", "cell": {"a": 6.87, "b": 8.242, "c": 11.48, "alpha": 69.1, "beta": 73.46, "gamma": 72.47}, "sites": [["Bi", "2i", 0.2782, 0.121, 0.1229], ["Bi", "2i", 0.2791, 0.6145, 0.1297], ["Al", "2i", 0.1679, 0.2276, 0.463], ["Se", "2i", 0.4306, 0.7094, 0.8667], ["Se", "2i", 0.4374, 0.2092, 0.8585], ["Br", "1a", 0, 0, 0], ["Br", "1c", 0, 0.5, 0], ["Cl", "2i", 0.0544, 0.1529, 0.6658], ["Cl", "2i", 0.0601, 0.6502, 0.6617], ["Cl", "2i", 0.3415, 0.9876, 0.407], ["Cl", "2i", 0.3564, 0.4246, 0.414]]}}, "values": {"formation_energy_eV_per_atom": -1.181, "energy_above_hull_meV_per_atom": 0, "cohesive_energy_eV_per_atom": 3.28, "band_gap_eV": 1.47, "gap_is_direct": false, "least_direct_gap_eV": 1.96, "density_g_per_cm3": 4.94, "volume_Å3_per_atom": 27.71, "magnetic_order": "none", "formation_energy_with_spin_orbit_eV_per_atom": -1.128, "band_gap_with_spin_orbit_eV": 0.8, "least_direct_gap_with_spin_orbit_eV": 1.3, "dimensions_of_bonding": 2, "is_polar": false, "nearest_neighbours_Å": {"Al–Cl": 2.14, "Bi–Se": 2.79, "Bi–Br": 3.17}, "neighbours": {"Bi1 and Bi2": "3 Se at 2.79 to 2.81 Å, 1 Cl at 3.12 to 3.14 Å and 2 Br at 3.17 to 3.23 Å [more Cl from 3.41 Å]", "Al": "4 Cl (1 at 2.14, 1 at 2.15 and 2 at 2.16 Å) [AlCl₄ tetrahedron, angles 104 to 118°]", "Se1 and Se2": "3 Bi at 2.79 to 2.81 Å", "Br1 and Br2": "4 Bi at 3.17 to 3.23 Å", "Cl1 and Cl2": "1 Al at 2.14 to 2.15 Å", "Cl3 and Cl4": "1 Al at 2.16 Å and 1 Bi at 3.12 to 3.14 Å (Al–Cl–Bi 96 to 99°)"}, "shortest_distances_of_other_pairs_Å": {"Bi–Al": 4.0}, "lowest_mixture_of_other_formulas": [{"formula": "AlCl3", "space_group": "C2/m", "share_of_atoms": 0.4, "formation_energy_eV_per_atom": -1.856, "structure_is_from": "the Materials Project"}, {"formula": "BiSeBr", "space_group": "Pnma", "share_of_atoms": 0.3, "formation_energy_eV_per_atom": -0.633, "structure_is_from": "the Materials Project"}, {"formula": "BiSeCl", "space_group": "Pnma", "share_of_atoms": 0.3, "formation_energy_eV_per_atom": -0.82, "structure_is_from": "the Materials Project"}], "energy_above_that_mixture_meV_per_atom": -3}, "measured": ["Measured at an unlisted temperature: a = 6.870 Å, b = 8.242 Å, c = 11.480 Å, α = 69.10°, β = 73.46° and γ = 72.47° (Biswas et al., Inorganic Chemistry, 2013; COD 4334984). The relaxed volume is 2.3% smaller. In the measured cell, the relaxed fractional coordinates put every atom within 0.06 Å of its measured place.", "Measured: volume 28.38 Å³/atom (293 K, diffraction)."], "notes_on_the_results": {"notes": ["Through its 3 Se, 2 Br and 1 Cl, each Bi shares edges with 5 Bi, and corners with 2 Bi (Bi–Br–Bi 180°) and 1 Al. Through its 4 Cl, Al shares corners with 2 Bi.", "The strongest bonds, judged by their lengths, form layers, and the shortest contact between those is Bi–Cl at 3.41 Å.", "The formation energy is relative to rhombohedral Bi, fcc Al, trigonal Se, solid Br₂ and Cl₂ molecules.", "The relaxed crystal is itself among the listed phases, one from the Materials Project, and the Materials Project or the COD lists a sample in its space group.", "No moments survive from a start with parallel spins.", "The band gap is indirect, from Γ to the zone-boundary point k = (0.5, 0, 0.5). The least direct gap lies at the zone-boundary point k = (0.5, 0, 0.5). Here k is in the reciprocal axes of the conventional cell."]}, "run_times": {"relaxation_and_ground_state": ["r²SCAN+rVV10 single point, 2 runs (20 atoms): 14 s (12 k-points) and 52 s (18 k-points, spin-polarised) on 4 vCPUs (Intel Xeon).", "r²SCAN+rVV10 relaxation (20 atoms, 18 k-points, 8 steps): 77 s on 4 vCPUs (Intel Xeon).", "r²SCAN+rVV10 relaxation (20 atoms, 90 k-points, 2 steps): 19 s on 16 vCPUs (AMD EPYC).", "r²SCAN+rVV10 single point with band energies (20 atoms, 18 k-points, bands at 109 k-points): 3 s on one H100 GPU.", "r²SCAN+rVV10 single point with band energies, 2 runs (20 atoms, 18 k-points): 29 s (bands at 44 k-points) and 35 s (bands at 15 k-points) on 4 vCPUs (Intel Xeon).", "r²SCAN+rVV10+SOC single point with band energies (20 atoms, 12 k-points, bands at 14 k-points): 43 s on 4 vCPUs (Intel Xeon 6975P-C).", "r²SCAN+rVV10+SOC single point with band energies (20 atoms, 12 k-points, with a search for the band edges over many further k-points): 43 s on 16 vCPUs (AMD EPYC).", "Together these used 33 vCPU-minutes and 3 s of an H100."]}}